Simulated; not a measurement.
{"formula": "(C6H10O4N2)Cl2", "space_group": "P-1", "property": "Bader charges", "method": {"name": "r²SCAN+rVV10, with Bader's analysis of the density", "program": "our DFT code", "known_error": "In our tests on over 100 crystals, our DFT code's and VASP's mean charges of an element differed by 0.01 e in the median, and by about 0.3 e at most, in perchlorates, where our DFT code's match a calculation with all the electrons."}, "notes": ["Sites are numbered by element in the order of the structure's list, and are given only where an element's atoms differ by 0.05 e or more.", "A Bader charge is not an oxidation state: in a salt it's usually smaller, and in an alloy it also counts how the atoms share the space.", "Our own script averages the atoms' charges, and gives any maximum of the density on a bond between two like atoms of a non-metal or metalloid to those atoms.", "The remaining notes are on the crystal's structure and ground state.", "In a crystal of molecules, the gap in r²SCAN+rVV10 was typically 35 to 45% narrower than by G₀W₀ in our tests."], "values": {"mean_charges_e": {"C": 0.53, "H": 0.54, "O": -1.2, "N": -1.17, "Cl": -0.73}, "charges_of_unlike_sites_e": {"C1": 0.32, "C2": 0.62, "C3": 0.64, "H1": 0.5, "H2": 0.5, "H3": 0.49, "H4": 0.62, "H5": 0.61}, "mean_basin_volumes_Å3": {"C": 7.8, "H": 2.3, "O": 16.1, "N": 12.5, "Cl": 32.3}}, "structure": {"cell": {"a": 4.535, "b": 6.474, "c": 8.308, "alpha": 97.35, "beta": 105.01, "gamma": 103.97}, "sites": [["C", "2i", 0.0715, 0.1725, 0.1272], ["C", "2i", 0.1745, 0.8456, 0.0192], ["C", "2i", 0.2501, 0.0258, 0.1504], ["H", "2i", -0.0156, 0.4426, 0.2452], ["H", "2i", 0.1459, 0.3027, 0.3804], ["H", "2i", 0.3716, 0.4616, 0.2893], ["H", "2i", 0.4266, 0.0459, 0.6758], ["H", "2i", 0.5108, 0.7186, 0.1207], ["O", "2i", 0.3199, 0.6855, 0.0222], ["O", "2i", 0.4918, 0.077, 0.2977], ["N", "2i", 0.1465, 0.3539, 0.2669], ["Cl", "2i", 0.186, 0.2878, 0.6436]], "relaxed_in": "r²SCAN+rVV10", "starting_structure": "a measured one from the Crystallography Open Database"}, "ground_state": {"method": "r²SCAN+rVV10", "program": "our DFT code", "energy_above_hull_meV_per_atom": 166, "magnetic_order": "none"}, "notes_on_the_results": {"notes": ["The remaining notes are on the crystal's structure and ground state.", "Its volume ends 5% smaller than in the measured structure from which it began. The calculation leaves out thermal and zero-point expansion."]}, "run_times": {"this_property": ["Our DFT code, r²SCAN+rVV10 single point with Bader charges (24 atoms, 192 k-points): 22 s on 16 vCPUs (AMD EPYC)."]}}